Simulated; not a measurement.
{"formula": "Ag4NiF7", "space_group": "P-1", "property": "Bader charges", "method": {"name": "r²SCAN+U (U = 2.4 eV on Ni), with Bader's analysis of the density", "program": "our DFT code", "known_error": "In our tests on over 100 crystals, our DFT code's and VASP's mean charges of an element differed by 0.01 e in the median, and by about 0.3 e at most, in perchlorates, where our DFT code's match a calculation with all the electrons."}, "notes": ["Sites are numbered by element in the order of the structure's list, and are given only where an element's atoms differ by 0.05 e or more.", "A Bader charge is not an oxidation state: in a salt it's usually smaller, and in an alloy it also counts how the atoms share the space.", "Our own script averages the atoms' charges, and gives any maximum of the density on a bond between two like atoms of a non-metal or metalloid to those atoms.", "Electrons between the atoms, as in an electride, count as an atom's unless the density has a maximum there.", "The remaining notes are on the crystal's structure and ground state.", "r²SCAN+U can choose the wrong magnetic order, or give one to a crystal that really has none."], "caution": "The crystal's structure or ground state is in some doubt; see the notes after the results.", "structure": {"cell": {"a": 3.868, "b": 5.321, "c": 8.202, "alpha": 74.99, "beta": 80.71, "gamma": 86.68}, "sites": [["Ag", "2i", 0.2637, 0.8289, 0.3873], ["Ag", "2i", 0.4725, 0.4017, 0.18], ["Ni", "1a", 0, 0, 0], ["F", "1d", 0.5, 0, 0], ["F", "2i", 0.0094, 0.365, 0.859], ["F", "2i", 0.092, 0.8951, 0.7765], ["F", "2i", 0.29, 0.2955, 0.477]], "relaxed_in": "r²SCAN+U (U = 2.4 eV on Ni)", "starting_structure": "a calculated one from the Alexandria database"}, "values": {"mean_charges_e": {"Ag": 0.89, "Ni": 1.49, "F": -0.72}, "charges_of_unlike_sites_e": {"F1": -0.77, "F2": -0.72, "F3": -0.71, "F4": -0.71}, "mean_basin_volumes_Å3": {"Ag": 17.1, "Ni": 8.2, "F": 12.0}}, "ground_state": {"method": "r²SCAN+U", "program": "our DFT code", "energy_above_hull_meV_per_atom": 39, "magnetic_order": "antiferromagnetic"}, "notes_on_the_results": {"notes": ["The remaining notes are on the crystal's structure and ground state.", "The crystal's relaxation began in space group C2/m with 12 atoms in the primitive cell, and didn't keep that symmetry.", "Against the structure on which the magnetic orders were first compared, the lowest one's relaxation strains the crystal by up to 6.5% and shifts atoms by up to 0.24 Å.", "The ground state's Fermi level lies about 0.2 eV below a gap of about 1.4 eV, with 2 holes between them for every 24 atoms.", "The crystal comes out as a metal with its U, which suits insulators: a U favours moments, and an order of charges or orbitals that would open a gap can be missed."]}, "run_times": {"this_property": ["Our DFT code, r²SCAN+U single point with Bader charges (24 atoms, 360 k-points, spin-polarised): 2.3 min on 16 vCPUs (AMD EPYC)."]}}